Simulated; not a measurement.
{"formula": "IrAl3", "space_group": "P4_2/mnm", "property": "orbital make-up of the electronic states", "method": {"name": "r²SCAN, with Löwdin's projections of the states", "program": "our DFT code", "known_error": "In our tests on 61 crystals, our DFT code and VASP agreed within 0.05 eV on a centre and 1 point on a share nine times in ten, but another choice of orbitals often changes a share by 10 to 60% of itself, and typically moves a centre by 0.1 eV, or by 0.3 for an early metal's d and 0.7 for a metal's p."}, "notes": ["Our DFT code projects the states on free atoms' orbitals, made orthogonal by Löwdin's method, and our own script averages over energy, so counts and shares are approximate.", "A shell's centre is the mean energy of the middle 80% of its filled states, over all its element's atoms, and its marks are the means around their 10% and 90% points. Its count includes its share of the bonds, so a formally empty shell has one too.", "Energies are from the Fermi level, and states are counted down to −12 eV, or −17 for Al 3p. A shell may have gaps between its marks, so its centre is a mean and needn't be a level. Weight in a distant band can pull a mark far out, and the centre too.", "Densities of states are of both spins, and are converged to about 5%, except beside narrow peaks and in dips. Those at the Fermi level are averaged over about 0.1 eV, so beside a steep edge they take in its tail.", "The rest of the states lies in shells that aren't named, such as most elements' outer s, or in no orbital, as between the atoms. Most metals' empty p shells aren't projected on, so their neighbours' counts and shares take in part of that weight.", "These states are calculated without spin–orbit coupling, which would split Ir 5d."], "caution": "The crystal's structure or ground state is in some doubt; see the notes after the results.", "values": {"filled_shells": {"Ir 5d": {"electrons_per_atom": 8.2, "centre_eV": -4.29, "lower_mark_eV": -6.3, "upper_mark_eV": -2.2}, "Al 3p": {"electrons_per_atom": 2.0, "centre_eV": -4.35, "lower_mark_eV": -8.4, "upper_mark_eV": -1.1}}, "states_at_the_fermi_level_per_eV_per_atom": 0.059, "mean_states_per_eV_per_atom_in_ranges_from_the_fermi_level": {"−1.5 to 0 eV": 0.22, "−0.3 to 0 eV": 0.1, "0 to 0.3 eV": 0.075, "0 to 1.5 eV": 0.33}, "shares_at_the_fermi_level_percent": {"Al 3p": 57, "Ir 5d": 30, "the rest": 13}, "states_at_the_fermi_level_per_eV_per_atom_of_its_element": {"Ir 5d": 0.07, "Al 3p": 0.044}}, "structure": {"cell": {"a": 6.562, "c": 6.366}, "sites": [["Ir", "4f", 0.1546, 0.1546, 0], ["Al", "4c", 0, 0.5, 0], ["Al", "8j", 0.3597, 0.3597, 0.2376]], "relaxed_in": "r²SCAN", "starting_structure": "a guess, made by putting other elements into a known structure and scaling its cell"}, "ground_state": {"method": "r²SCAN", "program": "our DFT code", "energy_above_hull_meV_per_atom": 133, "magnetic_order": "none"}, "notes_on_the_results": {"notes": ["Within 1.5 eV of the Fermi level the density of states, per eV and atom and averaged over about 0.1 eV, is highest (0.61) at −0.55 eV. It stays above half of that from −0.72 to −0.38 eV. Within 1.5 eV of the Fermi level it is lowest (0.047) at −0.05 eV.", "The remaining notes are on the crystal's structure and ground state.", "The crystal lies 133 meV per atom above another structure of this formula, one from the Materials Project in space group P6_3/mmc."]}, "run_times": {"this_property": ["Our DFT code, r²SCAN single point with density of states (16 atoms, 6×6×6 k-mesh, 1,100-point k-mesh for the density of states): 17 s on 16 vCPUs (Intel Xeon)."]}}